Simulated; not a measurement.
{"formula": "PtAl2", "space_group": "Fm-3m", "property": "Bader charges", "method": {"name": "r²SCAN, with Bader's analysis of the density", "program": "our DFT code", "known_error": "In our tests on over 100 crystals, our DFT code's and VASP's mean charges of an element differed by 0.01 e in the median, and by about 0.3 e at most, in perchlorates, where our DFT code's match a calculation with all the electrons."}, "notes": ["A Bader charge is not an oxidation state: in a salt it's usually smaller, and in an alloy it also counts how the atoms share the space.", "Our own script averages the atoms' charges, and gives any maximum of the density on a bond between two like atoms of a non-metal or metalloid to those atoms.", "Electrons between the atoms, as in an electride, count as an atom's unless the density has a maximum there.", "The values leave out spin–orbit coupling."], "structure": {"cell": {"a": 5.904}, "sites": [["Pt", "4a", 0, 0, 0], ["Al", "8c", 0.25, 0.25, 0.25]], "relaxed_in": "r²SCAN", "starting_structure": "a measured one from the Crystallography Open Database"}, "values": {"mean_charges_e": {"Pt": -3.94, "Al": 1.97}, "mean_basin_volumes_Å3": {"Pt": 37.6, "Al": 6.9}}, "ground_state": {"method": "r²SCAN", "program": "our DFT code", "energy_above_hull_meV_per_atom": 0, "magnetic_order": "none"}, "run_times": {"this_property": ["Our DFT code, r²SCAN single point with Bader charges (3 atoms, 16×16×16 k-mesh): 5 s on 4 vCPUs (AMD EPYC)."]}}